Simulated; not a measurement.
{"formula": "Ba3NiRu2O9", "space_group": "P6_3/mmc", "property": "surface energy and band edges", "of": {"face": "(0 0 0 1)", "termination": "half a plane of Ni, with BaO3 at 1.20 Å beneath it as cut"}, "method": {"name": "r²SCAN+U (U = 2.4 eV on Ni) on a slab, with HSE06 for the band edges that are marked so", "program": "dft", "known_error": "Magnets with a gap are untested, and on ten faces of other crystals ionisation energies were on average 0.8 eV too low in r²SCAN and 0.4 eV off in HSE06, and up to 1.7 and 1.1 too low. No slab in those tests had a U."}, "notes": ["The slab was started in the crystal's magnetic order, and no other was tried at the face.", "The band edges are the crystal's own, and leave out the face's states in the gap.", "The moments are sizes, for each element's outermost atoms, however deep those lie. Each is within a sphere whose radius is about 0.4 of its atom's shortest bond, so a change in that bond at the face changes the value by that alone.", "The cut leaves half of one plane on each side, and a face that ends in a whole plane can have very different values.", "The cut breaks 20.9 Ba–O (2.90 to 2.98 Å) and 10.5 Ni–O (2.07 Å) bonds per nm², for the two new faces together.", "With a U, the d or f electrons at a face may have several states, and no other was sought.", "The slab is bare and stoichiometric. A learned potential (PET-OMat) chose its cut and starting positions, from which r²SCAN+U relaxed it, with its middle held. A reconstruction may have been missed.", "The remaining notes are on the crystal's structure and ground state.", "A non-collinear magnetic order, of which none was calculated, may be lower.", "r²SCAN+U can choose the wrong magnetic order, or give one to a crystal that really has none."], "caution": "Some of these results are doubtful; see the notes after them.", "values": {"surface_energy_J_per_m2": 1.03, "ionisation_energy_eV": 4.6, "electron_affinity_eV": 3.3, "ionisation_energy_hse06_eV": 5.54, "electron_affinity_hse06_eV": 2.97, "gap_at_face_eV": 0.92, "filled_surface_states_above_valence_top_eV": 0.37, "tensile_surface_stress_averaged_over_directions_N_per_m": -0.7, "outer_atoms_move_out_from_slab_middle_A": {"Ni": -0.58}, "moment_within_spheres_of_topmost_atoms_μB": {"Ni": 1.49, "Ru": 1.29}, "their_moment_within_spheres_in_the_crystal_μB": {"Ni": 1.72, "Ru": 1.41}}, "structure": {"cell": {"a": 5.757, "c": 14.155}, "sites": [["Ba", "2b", 0, 0, 0.25], ["Ba", "4f", "1/3", "2/3", 0.0889], ["Ni", "2a", 0, 0, 0], ["Ru", "4f", "1/3", "2/3", 0.6538], ["O", "6h", 0.5163, 0.0326, 0.25], ["O", "12k", 0.1708, 0.3416, 0.5832]], "relaxed_in": "r²SCAN+U (U = 2.4 eV on Ni)", "starting_structure": "a calculated one from the Materials Project", "slab": {"atoms": 120, "thickness_A": 28.3, "surface_cell": {"a": 5.75, "b": 9.98, "gamma": 90.0}}}, "ground_state": {"method": "r²SCAN+U", "program": "dft", "energy_above_hull_meV_per_atom": 0, "magnetic_order": "antiferromagnetic"}, "notes_on_the_results": {"notes": ["Another cut of this face, which the learned potential puts about as low or lower, wasn't calculated to the end or failed a check.", "The remaining notes are on the crystal's structure and ground state.", "In its magnetic order, a distortion shifts atoms by up to 0.05 Å, which is averaged out in the structure that is given.", "The crystal has moments on Ru, which has no U, and in our tests on such compounds the gap in r²SCAN+U was typically a third of HSE06's.", "The ground state leaves out spin–orbit coupling, which is strong on Ru, and can change or remove the moments, and with them the order and any gap."]}, "run_times": {"this_property": ["The learned potential PET-OMat, first guess at the structure, which DFT may not use (60 atoms): 10 s on 4 vCPUs (AMD EPYC).", "The learned potential PET-OMat, screening and relaxations of candidate slabs, 5 runs: from 8 s (at most 96 atoms) to 14 min (at most 200 atoms, 9 faces) on 16 vCPUs (AMD EPYC), summing to 22 min.", "r²SCAN+U single point, 16 runs (spin-polarised): from 33 s (60 atoms, 24 k-points) to 15 min (300 atoms, 4 k-points, cell with vacuum) on 16 vCPUs (AMD EPYC), summing to 71 min.", "r²SCAN+U single point, 5 runs (spin-polarised, cell with vacuum): from 14 min (300 atoms, 4 k-points) to 82 min (300 atoms, 20 k-points) on 32 vCPUs, summing to 3.3 h.", "r²SCAN+U relaxation in a fixed cell, 6 runs (spin-polarised, cell with vacuum): from 2.2 min (60 atoms, 6 k-points, 9 steps) to 14 min (180 atoms, 8 k-points, 5 steps) on 16 vCPUs (AMD EPYC), summing to 49 min.", "r²SCAN+U relaxation in a fixed cell, 3 runs (spin-polarised, cell with vacuum): from 17 min (300 atoms, 4 k-points, 6 steps) to 55 min (300 atoms, 12 k-points, 7 steps) on 32 vCPUs, summing to 97 min.", "r²SCAN+U single point with band energies, 2 runs (300 atoms, bands at 14 k-points, spin-polarised, cell with vacuum): 41 min (6 k-points) and 68 min (20 k-points) on 32 vCPUs.", "r²SCAN+U single point with band energies, 3 runs (spin-polarised): from 21 s (60 atoms, 18 k-points, bands at 1 k-point) to 24 min (180 atoms, 10 k-points, bands at 18 k-points, cell with vacuum) on 16 vCPUs (AMD EPYC), summing to 32 min.", "HSE06 single point with band energies (60 atoms, 8 k-points, bands at 3 k-points, spin-polarised): 1.9 min on 32 vCPUs (AMD EPYC).", "HSE06 single point, out of memory (180 atoms, 4 k-points, spin-polarised, cell with vacuum): 2.8 min on 16 vCPUs (AMD EPYC).", "HSE06 single point (60 atoms, 6 k-points, spin-polarised, cell with vacuum): 6.2 min on 16 vCPUs (AMD EPYC).", "HSE06 single point (120 atoms, 6 k-points, spin-polarised, cell with vacuum): 12 min on 32 vCPUs (AMD EPYC).", "Together these used 272 vCPU-hours.", "These runs were for 5 cuts of its faces together."]}}